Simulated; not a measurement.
{"property": "hyperfine couplings of a paramagnetic defect, as ESR and ENDOR would see them", "host": "α-quartz SiO₂", "formula": "SiO2", "defect": "an interstitial F", "symbol": "F_i", "charge": 0, "spin_S": "1/2", "method": "Every coupling is calculated by DFT, and not measured, in the plane-wave PAW program VASP 6.6.1 (a patched build), with the tensors as in Szász, Hornos, Marsman and Gali (Phys. Rev. B 88, 075202). Each is under its method's name: the screened hybrid HSE06; DD-PBE0, an unscreened hybrid with a share of 1/ε∞ = 0.417 of exact exchange (with ε∞ from r²SCAN in our DFT code); the meta-GGA r²SCAN; or the GGA PBEsol. With less exact exchange a trapped carrier tends to spread further. The cell has 144 sites, on r²SCAN's lattice from our DFT code, with the Γ point alone, a cutoff of 400 eV and the PAW files F, O and Si_GW. The starting structure and the spin came from an earlier search over sites, shapes and spins, in r²SCAN and HSE06 in our DFT code. HSE06 relaxed it at that spin, aiming at forces under 0.05 eV/Å. Each method was then made self-consistent at that one structure and spin, from HSE06's orbitals. The contact term includes VASP's perturbative term for the core's polarisation at F and O, which VASP finds with a GGA's potential in every method. It leaves out the frozen core's polarisation at Si. The calculation is scalar-relativistic, with no spin–orbit coupling, and so has no g shift and no orbital term. It has no vibrations either. Nuclear spins, moments and abundances are from EasySpin's table, after Stone (IAEA INDC(NDS)-0658 and 0650).", "lab_check": "For nuclei other than transition-metal guests' own, the method passed its check against 73 measured couplings of 45 centres: HSE06's median error in a coupling's size was 7%, with 65 within 30%. DD-PBE0's was 7%, r²SCAN's 10% and PBEsol's 19%. HSE06's median error in 16 measured quadrupole couplings' sizes was 8%, and 58 of 71 centres had the point group of their source's model. Signs weren't checked, and many of the measured values were read from abstracts or from others' tables. Another 8 measured centres have no finished calculation.", "known_error": "In tests in HSE06 on a few centres, the largest coupling of the atom with the most spin changed by up to 7% in a cell twice as large (5 centres, in SiC, AlN, Si₃N₄ and HfO₂), by up to 3% with a higher cutoff and finer grids (9 centres), and by under 1% when relaxed further (10). In the first two of those tests, weaker couplings changed by up to 11% and 6%. All of those were at the Γ point. For five more centres in smaller cells of InGaZnO₄, In₂O₃ and ZnO, three of them at a mean-value point, the higher cutoff and finer grids changed none by over 4%. In narrower gaps the spin reaches further, and the errors are larger: for Se⁺ in Si, in PBEsol, 512 sites on a mesh changed the nearest Si's coupling by about 20%, and a weaker one by over a factor of two. Each PAW file was tested on a few small radicals or free ions, against all-electron X2C in PySCF in the same functional, with the coupling's operator by our own code. Each isotope below has VASP's error in a for the worst test with s-like spin, and for the worst with pure p or d spin, whose a comes from polarisation alone, where there was such a test. Those errors are percentages of the all-electron HSE06 value, and a positive one lies on the side away from zero. With p or d spin, much of r²SCAN's and PBEsol's difference from HSE06 in a is this error in the core's treatment, so b and the atoms' spins compare the functionals more fairly. The field gradients weren't tested in that way. Quadrupole couplings of B, Zn, Ga, Ge and In may be somewhat off. Searching 61 defects again, with three times the random moves, found a lower state at 7 of their 183 stable charges (4%).", "definitions": "Couplings are for H = S·A·I, with the state's whole spin S, and include the sign of the isotope's magnetic moment. The isotropic part a is the contact term. The axial part b is half of the dipolar principal value of largest size, so an axial tensor has a + 2b along its axis and a − b across it. At g = 2, 28.0 MHz splits a line by 1 mT. Vzz is the electric field gradient's principal value of largest size, and η is |Vxx − Vyy|/|Vzz|. In the methods other than HSE06, b and Vzz are from the principal values whose axes lie nearest to HSE06's. An atom's spin is the net spin, in electrons, of all the space that is nearer to it than to any other atom, so a vacancy's is shared among its neighbours. The parts by angular momentum are those within its PAW sphere, which misses much of a diffuse orbital and can take in some of a neighbour's. Places are in Å from the defect's middle. They and the axes are in the Cartesian frame of the primitive cell below. A small v is a vacancy.", "structure_in_HSE06": {"in_words": "One F lies between the sites, with 1 Si at 1.62 Å.", "atoms_as_element_x_y_z_spin": ["F 0.00 0.00 0.00 0.00", "Si 0.02 1.42 -0.78 -0.01", "O -1.40 1.91 -0.17 0.14", "O -0.37 3.26 -1.58 0.81"]}, "spin_on_all_atoms_by_element": {"HSE06": {"F": 0.0, "O": 1.0, "Si": -0.01}, "DD-PBE0": {"F": 0.0, "O": 1.01, "Si": -0.01}, "r²SCAN": {"F": 0.01, "O": 1.0, "Si": -0.01}, "PBEsol": {"F": 0.01, "O": 0.99, "Si": 0.0}}, "isotopes": {"¹⁹F": {"I": "1/2", "γ/2π_MHz/T": 40.078, "natural_abundance_percent": 100.0, "tests_on_radicals": {"with s-like spin": {"all_electron_a_in_HSE06_MHz": 999, "VASP's_error_percent": {"HSE06": -1, "r²SCAN": 7, "PBEsol": 0}}, "with pure p spin": {"all_electron_a_in_HSE06_MHz": 153, "VASP's_error_percent": {"HSE06": 32, "r²SCAN": 205, "PBEsol": 59}}, "VASP's_error_in_b_in_HSE06_percent": 1}}, "¹⁷O": {"I": "5/2", "γ/2π_MHz/T": -5.774, "Q_barn": -0.0256, "natural_abundance_percent": 0.038, "tests_on_radicals": {"with s-like spin": {"all_electron_a_in_HSE06_MHz": -275, "VASP's_error_percent": {"HSE06": 3, "r²SCAN": 15, "PBEsol": 6}}, "with pure p spin": {"all_electron_a_in_HSE06_MHz": -58.8, "VASP's_error_percent": {"HSE06": 5, "r²SCAN": 69, "PBEsol": 19}}, "VASP's_error_in_b_in_HSE06_percent": 2}}, "²⁹Si": {"I": "1/2", "γ/2π_MHz/T": -8.465, "natural_abundance_percent": 4.6832, "tests_on_radicals": {"with s-like spin": {"all_electron_a_in_HSE06_MHz": -416, "VASP's_error_percent": {"HSE06": 1, "r²SCAN": -5, "PBEsol": 2}}, "with pure p spin": {"all_electron_a_in_HSE06_MHz": -145, "VASP's_error_percent": {"HSE06": 3, "r²SCAN": -15, "PBEsol": 8}}, "VASP's_error_in_b_in_HSE06_percent": -1}}}, "about_the_shells": "No symmetry was imposed on the runs. The approximate point group has those of the crystal's operations that keep the nearby atoms within 0.07 Å (0.2 Å in a flexible network, if its bonds match), and the main spins and their couplings within 15%, in HSE06 or on a mesh if one was run. Spins and tensors are averaged over it, since the supercell and its k-point often have less symmetry than the defect. Where they split like nuclei by more than that, the group found is too low. A shell is the nuclei of one element that lie about as far from the defect's middle and whose principal values match within about 5% of the largest, by symmetry or by chance. Its values are their mean, and its place, neighbours and axis are those of one of them. Only the defect's own atoms, those with the most spin and the most strongly coupled are given, and none that lies nearly as close to the defect's image in the next cell. The values are for one frozen structure, whose spin can be gathered on fewer atoms than ESR finds. A real centre that hops or tunnels between like distortions shows their average, and one on another of the host's sites may differ.", "approximate_point_group": "C1", "shells": [{"nucleus": "¹⁹F", "count": 1, "role": "the defect's own", "place_Å": "0.00 0.00 0.00", "from_the_nearest_atom_with_the_most_spin_Å": 3.64, "neighbours": "1 Si at 1.62 Å", "spin_on_each_atom": {"HSE06": 0.003, "DD-PBE0": 0.001, "r²SCAN": 0.007, "PBEsol": 0.014}, "spin_in_its_sphere_in_HSE06": {"p": 0.003}, "isotropic_a_MHz": {"HSE06": -0.68, "DD-PBE0": -1.39, "r²SCAN": 3.96, "PBEsol": 0.38}, "core's_part_of_a_in_HSE06_MHz": -5.06, "axial_b_MHz": {"HSE06": 7.59, "DD-PBE0": 3.2, "r²SCAN": 14.3, "PBEsol": 27.0}, "principal_values_in_HSE06_MHz": [14.5, -9.78, -6.77], "axis_of_b_in_HSE06": "0.78 -0.55 -0.30"}, {"nucleus": "¹⁷O", "count": 1, "role": "the one with the most spin in HSE06", "place_Å": "-0.37 3.26 -1.58", "neighbours": "2 Si at 1.68 to 2.04 Å", "spin_on_each_atom": {"HSE06": 0.813, "DD-PBE0": 0.873, "r²SCAN": 0.763, "PBEsol": 0.665}, "spin_in_its_sphere_in_HSE06": {"s": 0.012, "p": 0.663}, "isotropic_a_MHz": {"HSE06": -51.4, "DD-PBE0": -65.1, "r²SCAN": -97.1, "PBEsol": -28.1}, "core's_part_of_a_in_HSE06_MHz": 106, "axial_b_MHz": {"HSE06": -126, "DD-PBE0": -134, "r²SCAN": -119, "PBEsol": -102}, "principal_values_in_HSE06_MHz": [-303, 75.0, 73.9], "axis_of_b_in_HSE06": "0.73 0.20 -0.65", "quadrupole_coupling_eQVzz/h_MHz": {"HSE06": -12.8, "DD-PBE0": -13.9, "r²SCAN": -11.8, "PBEsol": -9.55}, "η_in_HSE06": 0.66}, {"nucleus": "¹⁷O", "count": 1, "place_Å": "-1.40 1.91 -0.17", "from_the_nearest_atom_with_the_most_spin_Å": 2.21, "neighbours": "2 Si at 1.61 to 1.62 Å", "spin_on_each_atom": {"HSE06": 0.136, "DD-PBE0": 0.098, "r²SCAN": 0.159, "PBEsol": 0.193}, "spin_in_its_sphere_in_HSE06": {"s": 0.01, "p": 0.118}, "isotropic_a_MHz": {"HSE06": -73.1, "DD-PBE0": -70.6, "r²SCAN": -79.6, "PBEsol": -67.1}, "core's_part_of_a_in_HSE06_MHz": 18.5, "axial_b_MHz": {"HSE06": -23.8, "DD-PBE0": -18.0, "r²SCAN": -27.4, "PBEsol": -31.3}, "principal_values_in_HSE06_MHz": [-121, -49.6, -49.1], "axis_of_b_in_HSE06": "0.10 0.83 -0.55", "quadrupole_coupling_eQVzz/h_MHz": {"HSE06": -5.2, "DD-PBE0": -5.54, "r²SCAN": -4.77, "PBEsol": -4.43}, "η_in_HSE06": 0.5}, {"nucleus": "²⁹Si", "count": 1, "place_Å": "-1.47 3.84 -2.71", "from_the_nearest_atom_with_the_most_spin_Å": 1.68, "neighbours": "4 O at 1.60 to 1.68 Å", "spin_on_each_atom": {"HSE06": -0.004, "DD-PBE0": -0.004, "r²SCAN": -0.007, "PBEsol": -0.004}, "spin_in_its_sphere_in_HSE06": {"s": -0.004, "p": -0.007, "d": 0.001}, "isotropic_a_MHz": {"HSE06": 30.4, "DD-PBE0": 33.2, "r²SCAN": 31.4, "PBEsol": 27.6}, "axial_b_MHz": {"HSE06": -0.63, "DD-PBE0": -0.52, "r²SCAN": -0.47, "PBEsol": -0.56}, "principal_values_in_HSE06_MHz": [31.4, 30.6, 29.1], "axis_of_b_in_HSE06": "0.68 -0.27 0.68"}, {"nucleus": "¹⁷O", "count": 1, "place_Å": "-0.53 4.45 -3.85", "from_the_nearest_atom_with_the_most_spin_Å": 2.57, "neighbours": "2 Si at 1.60 to 1.62 Å", "spin_on_each_atom": {"HSE06": 0.032, "DD-PBE0": 0.024, "r²SCAN": 0.042, "PBEsol": 0.056}, "spin_in_its_sphere_in_HSE06": {"s": 0.002, "p": 0.029}, "isotropic_a_MHz": {"HSE06": -11.7, "DD-PBE0": -12.1, "r²SCAN": -13.9, "PBEsol": -9.81}, "core's_part_of_a_in_HSE06_MHz": 4.75, "axial_b_MHz": {"HSE06": -6.21, "DD-PBE0": -4.93, "r²SCAN": -7.84, "PBEsol": -9.54}, "principal_values_in_HSE06_MHz": [-24.1, -5.54, -5.38], "axis_of_b_in_HSE06": "0.55 -0.36 0.75", "quadrupole_coupling_eQVzz/h_MHz": {"HSE06": -5.34, "DD-PBE0": -5.51, "r²SCAN": -5.0, "PBEsol": -4.82}, "η_in_HSE06": 0.14}, {"nucleus": "²⁹Si", "count": 1, "place_Å": "-2.68 1.80 0.82", "from_the_nearest_atom_with_the_most_spin_Å": 3.63, "neighbours": "4 O at 1.59 to 1.62 Å", "spin_on_each_atom": {"HSE06": 0.006, "DD-PBE0": 0.005, "r²SCAN": 0.006, "PBEsol": 0.008}, "spin_in_its_sphere_in_HSE06": {"s": 0.001, "p": 0.002, "d": 0.002}, "isotropic_a_MHz": {"HSE06": -7.65, "DD-PBE0": -6.38, "r²SCAN": -7.78, "PBEsol": -8.85}, "axial_b_MHz": {"HSE06": -1.55, "DD-PBE0": -1.26, "r²SCAN": -1.65, "PBEsol": -1.81}, "principal_values_in_HSE06_MHz": [-10.7, -6.29, -5.91], "axis_of_b_in_HSE06": "0.84 -0.28 -0.47"}, {"nucleus": "²⁹Si", "count": 1, "place_Å": "0.02 1.42 -0.78", "from_the_nearest_atom_with_the_most_spin_Å": 2.04, "neighbours": "1 F at 1.62 Å and 4 O at 1.62 to 2.04 Å", "spin_on_each_atom": {"HSE06": -0.009, "DD-PBE0": -0.009, "r²SCAN": -0.009, "PBEsol": -0.008}, "spin_in_its_sphere_in_HSE06": {"s": -0.001, "p": -0.004, "d": -0.003}, "isotropic_a_MHz": {"HSE06": 9.38, "DD-PBE0": 8.5, "r²SCAN": 10.2, "PBEsol": 11.6}, "axial_b_MHz": {"HSE06": -0.54, "DD-PBE0": -0.55, "r²SCAN": -0.51, "PBEsol": -0.55}, "principal_values_in_HSE06_MHz": [10.2, 9.67, 8.31], "axis_of_b_in_HSE06": "-0.39 0.89 -0.23"}, {"nucleus": "²⁹Si", "count": 1, "place_Å": "-3.88 -0.35 2.57", "from_the_nearest_atom_with_the_most_spin_Å": 6.52, "neighbours": "4 O at 1.61 to 1.62 Å", "spin_on_each_atom": {"HSE06": 0.0, "DD-PBE0": 0.0, "r²SCAN": 0.001, "PBEsol": 0.001}, "isotropic_a_MHz": {"HSE06": -1.31, "DD-PBE0": -0.87, "r²SCAN": -1.86, "PBEsol": -2.36}, "axial_b_MHz": {"HSE06": -0.21, "DD-PBE0": -0.17, "r²SCAN": -0.26, "PBEsol": -0.31}, "principal_values_in_HSE06_MHz": [-1.74, -1.1, -1.08], "axis_of_b_in_HSE06": "-0.48 -0.47 0.74"}], "agreement_between_methods": {"about": "Each is against HSE06. The overlap is 1 − Σ|s − s′|/Σ(|s| + |s′|) over all atoms, and is 1 where their spins are the same. The counts and the mean are over the shells above that have a principal value of 5 MHz or more in HSE06, and the mean is of the changes' sizes, in the principal value whose axis lies nearest to that of HSE06's largest.", "DD-PBE0": {"overlap_of_the_atoms'_spins": 0.94, "shells_with_the_same_sign_of_a": "7 of 7", "same_strongest_shell": true, "mean_change_in_the_largest_principal_value_percent": 19}, "r²SCAN": {"overlap_of_the_atoms'_spins": 0.95, "shells_with_the_same_sign_of_a": "6 of 7", "same_strongest_shell": true, "mean_change_in_the_largest_principal_value_percent": 26}, "PBEsol": {"overlap_of_the_atoms'_spins": 0.86, "shells_with_the_same_sign_of_a": "6 of 7", "same_strongest_shell": true, "mean_change_in_the_largest_principal_value_percent": 53}}, "host_crystal": {"space_group": "P3_221", "primitive_cell_Å": ["4.9192 0.0000 0.0000", "-2.4596 4.2602 0.0000", "0.0000 0.0000 5.4160"], "supercell_matrix": [[-2, 1, 0], [-2, -3, 0], [2, 1, 2]], "nearest_image_Å": 13}, "run_times": ["a rough start in PBEsol or PBEsol+U, an HSE06 relaxation, and the couplings in HSE06 and then in the three other methods, in VASP (145 atoms): 4,306 s on 16 vCPUs (AMD EPYC)."]}